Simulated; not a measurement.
{"formula": "Hf2NiPt", "space_group": "Amm2", "property": "orbital make-up of the electronic states", "method": {"name": "r²SCAN, with Löwdin's projections of the states", "program": "our DFT code", "known_error": "In our tests on 61 crystals, our DFT code and VASP agreed within 0.05 eV on a centre and 1 point on a share nine times in ten, but another choice of orbitals often changes a share by 10 to 60% of itself, and typically moves a centre by 0.1 eV, or by 0.3 for an early metal's d and 0.7 for a metal's p."}, "notes": ["Our DFT code projects the states on free atoms' orbitals, made orthogonal by Löwdin's method, and our own script averages over energy, so counts and shares are approximate.", "A shell's centre is the mean energy of the middle 80% of its filled states, over all its element's atoms, and its marks are the means around their 10% and 90% points. Its count includes its share of the bonds, so a formally empty shell has one too.", "Energies are from the Fermi level, and states are counted down to −12 eV, or −17 for Hf 5d. A shell may have gaps between its marks, so its centre is a mean and needn't be a level. Weight in a distant band can pull a mark far out, and the centre too.", "Densities of states are of both spins, and are converged to about 5%, except beside narrow peaks and in dips. Those at the Fermi level are averaged over about 0.1 eV, so beside a steep edge they take in its tail.", "The rest of the states lies in shells that aren't named, such as most elements' outer s, or in no orbital, as between the atoms. Most metals' empty p shells aren't projected on, so their neighbours' counts and shares take in part of that weight.", "These states are calculated without spin–orbit coupling, which would split Hf 5d and Pt 5d."], "structure": {"cell": {"a": 4.154, "b": 3.333, "c": 10.085}, "sites": [["Hf", "2a", 0, 0, 0], ["Hf", "2b", 0.5, 0, 0.2848], ["Ni", "2a", 0, 0, 0.7363], ["Pt", "2b", 0.5, 0, 0.5602]], "relaxed_in": "r²SCAN", "starting_structure": "a calculated one from the Open Quantum Materials Database"}, "values": {"filled_shells": {"Hf 5d": {"electrons_per_atom": 3.0, "centre_eV": -2.69, "lower_mark_eV": -5.5, "upper_mark_eV": -0.4}, "Ni 3d": {"electrons_per_atom": 8.8, "centre_eV": -2.22, "lower_mark_eV": -3.3, "upper_mark_eV": -1.5}, "Pt 5d": {"electrons_per_atom": 8.8, "centre_eV": -4.54, "lower_mark_eV": -5.6, "upper_mark_eV": -2.6}}, "states_at_the_fermi_level_per_eV_per_atom": 0.5, "mean_states_per_eV_per_atom_in_ranges_from_the_fermi_level": {"−1.5 to 0 eV": 0.65, "−0.3 to 0 eV": 0.59, "0 to 0.3 eV": 0.49, "0 to 1.5 eV": 0.75}, "shares_at_the_fermi_level_percent": {"Hf 5d": 60, "Ni 3d": 11, "Pt 5d": 5, "the rest": 24}, "states_at_the_fermi_level_per_eV_per_atom_of_its_element": {"Hf 5d": 0.6, "Ni 3d": 0.22, "Pt 5d": 0.1}}, "ground_state": {"method": "r²SCAN", "program": "our DFT code", "energy_above_hull_meV_per_atom": 20, "magnetic_order": "none"}, "notes_on_the_results": {"notes": ["Within 1.5 eV of the Fermi level the density of states, per eV and atom and averaged over about 0.1 eV, is highest (0.96) at the upper end of that range. Within 1.5 eV of the Fermi level it is lowest (0.41) at −1.45 eV.", "The remaining notes are on the crystal's structure and ground state.", "Another structure of this formula, one from Alexandria in space group P2_1/m, lies 14 meV per atom below the crystal."]}, "run_times": {"this_property": ["Our DFT code, r²SCAN single point with density of states (4 atoms, 1,089 k-points, 7,056-point k-mesh for the density of states): 52 s on 16 vCPUs (Intel Xeon)."]}}